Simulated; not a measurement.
{"material": "BeO, stress-free", "series": ["Wurtzites, in a cell of 48 formula units, stress-free: the host changes"], "method": "Plane-wave PAW DFT in our DFT code, with static nuclei, in a neutral periodic cell of 48 formula units, Be48O48. Structures were searched with the learned potential PET-MAD, which also proposed the steps, and relaxed on r²SCAN+rVV10's forces at the k-point (¼, ¼, ¼). Values in r²SCAN, PBEsol and LDA are each relaxed again in that functional, on its own lattice, and HSE06's are single points on the r²SCAN+rVV10 structures. Energies, gaps and charges are taken on four k-points that include Γ, after a search for lower electronic states, which also tries spin in the main method, and in the others if the gap is narrow. A gap is between the last filled and the first empty level there, a defect's included. The smooth cutoff is centred at 570 eV, or 510 eV in HSE06. The cell's size and c/a are free, and it keeps its hexagonal or cubic shape. The RPA (with screening to 400 eV) and G₀W₀ are single points on r²SCAN's orbitals, with the r²SCAN+rVV10 structures folded back to their small cells (8×8×5 k-points for 4 atoms). Coordinations are Hoppe's effective ones, with their weighted bond lengths. The layered structure is the wurtzite's own cell, relaxed with each column's mean buckling held at zero, so it needn't be a minimum. Two cells' levels are lined up by the mean electrostatic potential at their O atoms. There is no vibrational, surface or interface energy.", "known_errors": ["The checks against measurements give mean differences, for r²SCAN+rVV10 unless another method is named. Our marks were set beforehand. A value's is in brackets, and changes between compositions or stresses have to be within 50% of their size, with 80% going the right way.", "The lattice constant a, against AlScN and GaScN films: 0.8% off on 13 values (mark 1%); the changes are 31% off; 9 of 9 go the right way. This met our marks.", "The ratio c/a, against AlScN, AlBN, GaScN and ZnMgO films: 0.9% off on 20 values (mark 1.5%); the changes are 33% off; 12 of 12 go the right way. This met our marks.", "The HSE06 gap, against AlScN, AlBN, AlYN and ZnMgO films: 12% off on 13 values (mark 10%); the changes are 39% off; 7 of 8 go the right way. This missed our marks.", "The dopant's share past which rock salt is lower than wurtzite, against where it first appears in films: 33% off on 4 values (mark 25%). This missed our marks. It's 49% against 35 to 40% in AlScN, 37% against 58% in ZnMgO, and 19% against 30% in AlCrN.", "Other dopants weren't checked, nor the effects of vacancies or strain.", "VASP's r²SCAN+rVV10 differs by 1% on 7 energies (of 339 meV per formula unit on average).", "In undoped crystals, on 33 energies (of 350 meV per formula unit on average), the differences from the RPA are 3% for r²SCAN+rVV10, 5% for r²SCAN, 9% for PBEsol, 6% for LDA and 4% for HSE06.", "A doped cell's stress-free phases are searched twice, the second time harder. So a lower form may remain.", "Another quasi-random arrangement of the dopants changed 36 energies between phases by 5% on average, and 27 meV per formula unit at most."], "energy_over_the_wurtzite_phase_meV_per_formula_unit": {"layered hexagonal (held flat)": {"r²SCAN+rVV10": 290.6, "r²SCAN": 265.0, "PBEsol": 297.5, "LDA": 335.1, "HSE06": 259.4, "RPA@r²SCAN": 291.5, "methods_agree_on_the_sign": "yes"}, "zinc blende": {"r²SCAN+rVV10": 13.6, "r²SCAN": 14.2, "PBEsol": 13.4, "LDA": 12.3, "HSE06": 15.8, "RPA@r²SCAN": 14.4, "methods_agree_on_the_sign": "yes"}}, "lowest_of_these": {"r²SCAN+rVV10": "wurtzite", "r²SCAN": "wurtzite", "PBEsol": "wurtzite", "LDA": "wurtzite", "HSE06": "wurtzite", "RPA@r²SCAN": "wurtzite"}, "phases": {"wurtzite": {"search": "PET-MAD relaxed 1 start, of which 1 kept this phase, and r²SCAN+rVV10 refined 1.", "r²SCAN+rVV10": {"a_A": 2.687, "c_A": 4.365, "c_over_a": 1.625, "mean_u": 0.3776, "least_and_most_buckling_of_a_column_A": [0.53, 0.53], "volume_per_cation_site_A3": 13.64, "by_element": {"Be": {"coordination": 4.0, "bond_A": 1.642, "bader_charge_e": 1.76}, "O": {"coordination": 4.0, "bond_A": 1.642, "bader_charge_e": -1.76}}}, "r²SCAN": {"a_A": 2.691, "c_A": 4.371}, "PBEsol": {"a_A": 2.692, "c_A": 4.371}, "LDA": {"a_A": 2.665, "c_A": 4.329}, "gap_eV": {"r²SCAN+rVV10": 8.55, "r²SCAN": 8.56, "PBEsol": 7.52, "LDA": 7.94, "HSE06": 9.62, "G₀W₀@r²SCAN": 11.31}}, "layered hexagonal (held flat)": {"r²SCAN+rVV10": {"a_A": 2.684, "c_A": 5.193, "c_over_a": 1.935, "mean_u": 0.5, "least_and_most_buckling_of_a_column_A": [0.0, 0.0], "volume_per_cation_site_A3": 16.2, "by_element": {"Be": {"coordination": 3.0, "bond_A": 1.55, "bader_charge_e": 1.76}, "O": {"coordination": 3.0, "bond_A": 1.55, "bader_charge_e": -1.76}}}, "r²SCAN": {"a_A": 2.68, "c_A": 5.431}, "PBEsol": {"a_A": 2.697, "c_A": 5.057}, "LDA": {"a_A": 2.683, "c_A": 4.79}, "gap_eV": {"r²SCAN+rVV10": 6.77, "r²SCAN": 6.63, "PBEsol": 5.95, "LDA": 6.36, "HSE06": 7.84}, "last_filled_and_first_empty_levels'_shifts_from_the_wurtzite_phase_eV": {"HSE06": [-0.22, -2.0]}}, "rock salt": {"search": "PET-MAD relaxed 9 starts, of which 0 kept this phase, and r²SCAN+rVV10 refined 1.", "not_found": "In r²SCAN+rVV10 it distorted past our own limit of 0.40 Å rms. It ended 1.16 Å rms from that lattice's sites. That end lies at +13.6 meV per formula unit from the wurtzite phase."}, "zinc blende": {"search": "PET-MAD relaxed 1 start, of which 1 kept this phase, and r²SCAN+rVV10 refined 1.", "r²SCAN+rVV10": {"a_A": 3.791, "volume_per_cation_site_A3": 13.62, "by_element": {"Be": {"coordination": 4.0, "bond_A": 1.641, "bader_charge_e": 1.75}, "O": {"coordination": 4.0, "bond_A": 1.641, "bader_charge_e": -1.75}}}, "r²SCAN": {"a_A": 3.797}, "PBEsol": {"a_A": 3.798}, "LDA": {"a_A": 3.76}, "gap_eV": {"r²SCAN+rVV10": 7.73, "r²SCAN": 7.77, "PBEsol": 6.69, "LDA": 6.74, "HSE06": 8.68}, "last_filled_and_first_empty_levels'_shifts_from_the_wurtzite_phase_eV": {"HSE06": [-0.04, -0.98]}}}, "r²SCAN+rVV10_structure_of_the_wurtzite_phase": {"cell_A": [[8.06, 0.0, 0.0], [0.0, 9.307, 0.0], [0.0, 0.0, 8.73]], "fractional_positions": {"Be": "0.0000 0.0000 0.0000; 0.1667 0.2500 0.0000; 0.0000 0.1667 0.2500; 0.1667 0.4167 0.2500; 0.0000 0.0000 0.5000; 0.1667 0.2500 0.5000; 0.0000 0.1667 0.7500; 0.1667 0.4167 0.7500; 0.0000 0.5000 0.0000; 0.1667 0.7500 0.0000; 0.0000 0.6667 0.2500; 0.1667 0.9167 0.2500; 0.0000 0.5000 0.5000; 0.1667 0.7500 0.5000; 0.0000 0.6667 0.7500; 0.1667 0.9167 0.7500; 0.3333 0.0000 0.0000; 0.5000 0.2500 0.0000; 0.3333 0.1667 0.2500; 0.5000 0.4167 0.2500; 0.3333 0.0000 0.5000; 0.5000 0.2500 0.5000; 0.3333 0.1667 0.7500; 0.5000 0.4167 0.7500; 0.3333 0.5000 0.0000; 0.5000 0.7500 0.0000; 0.3333 0.6667 0.2500; 0.5000 0.9167 0.2500; 0.3333 0.5000 0.5000; 0.5000 0.7500 0.5000; 0.3333 0.6667 0.7500; 0.5000 0.9167 0.7500; 0.6667 0.0000 0.0000; 0.8333 0.2500 0.0000; 0.6667 0.1667 0.2500; 0.8333 0.4167 0.2500; 0.6667 0.0000 0.5000; 0.8333 0.2500 0.5000; 0.6667 0.1667 0.7500; 0.8333 0.4167 0.7500; 0.6667 0.5000 0.0000; 0.8333 0.7500 0.0000; 0.6667 0.6667 0.2500; 0.8333 0.9167 0.2500; 0.6667 0.5000 0.5000; 0.8333 0.7500 0.5000; 0.6667 0.6667 0.7500; 0.8333 0.9167 0.7500", "O": "0.0000 0.0000 0.1888; 0.1667 0.2500 0.1888; 0.0000 0.1667 0.4388; 0.1667 0.4167 0.4388; 0.0000 0.0000 0.6888; 0.1667 0.2500 0.6888; 0.0000 0.1667 0.9388; 0.1667 0.4167 0.9388; 0.0000 0.5000 0.1888; 0.1667 0.7500 0.1888; 0.0000 0.6667 0.4388; 0.1667 0.9167 0.4388; 0.0000 0.5000 0.6888; 0.1667 0.7500 0.6888; 0.0000 0.6667 0.9388; 0.1667 0.9167 0.9388; 0.3333 0.0000 0.1888; 0.5000 0.2500 0.1888; 0.3333 0.1667 0.4388; 0.5000 0.4167 0.4388; 0.3333 0.0000 0.6888; 0.5000 0.2500 0.6888; 0.3333 0.1667 0.9388; 0.5000 0.4167 0.9388; 0.3333 0.5000 0.1888; 0.5000 0.7500 0.1888; 0.3333 0.6667 0.4388; 0.5000 0.9167 0.4388; 0.3333 0.5000 0.6888; 0.5000 0.7500 0.6888; 0.3333 0.6667 0.9388; 0.5000 0.9167 0.9388; 0.6667 0.0000 0.1888; 0.8333 0.2500 0.1888; 0.6666 0.1667 0.4388; 0.8333 0.4167 0.4388; 0.6667 0.0000 0.6888; 0.8333 0.2500 0.6888; 0.6666 0.1667 0.9388; 0.8333 0.4167 0.9388; 0.6667 0.5000 0.1888; 0.8333 0.7500 0.1888; 0.6666 0.6667 0.4388; 0.8333 0.9167 0.4388; 0.6667 0.5000 0.6888; 0.8333 0.7500 0.6888; 0.6666 0.6667 0.9388; 0.8333 0.9167 0.9388"}}, "run_times": ["one phase's search with PET-MAD, and its r²SCAN+rVV10 relaxations in our DFT code (96 atoms): 43 s on 4 vCPUs (AMD EPYC).", "one phase's search with PET-MAD, and its r²SCAN+rVV10 relaxations in our DFT code, 2 runs (96 atoms): 18 to 119 s each on 16 vCPUs (AMD EPYC).", "one route's r²SCAN+rVV10 relaxations and elastic bands in our DFT code, with starts and steps from PET-MAD (96 atoms): 1,149 s on 16 vCPUs (AMD EPYC).", "r²SCAN+rVV10 single points in our DFT code, with a search for lower electronic states and Bader charges (96 atoms): 110 s on 16 vCPUs (AMD EPYC).", "the phases, bands and saddle relaxed again in r²SCAN, in our DFT code, with steps from PET-MAD (96 atoms): 737 s on 16 vCPUs (AMD EPYC).", "r²SCAN single points in our DFT code, with a search for lower electronic states (96 atoms): 19 s on 16 vCPUs (AMD EPYC).", "the phases, bands and saddle relaxed again in PBEsol, in our DFT code, with steps from PET-MAD (96 atoms): 299 s on 16 vCPUs (AMD EPYC).", "PBEsol single points in our DFT code, with a search for lower electronic states (96 atoms): 13 s on 16 vCPUs (AMD EPYC).", "the phases, bands and saddle relaxed again in LDA, in our DFT code, with steps from PET-MAD (96 atoms): 646 s on 16 vCPUs (AMD EPYC).", "LDA single points in our DFT code, with a search for lower electronic states (96 atoms): 13 s on 16 vCPUs (AMD EPYC).", "HSE06 single points in our DFT code, with a search for lower electronic states (96 atoms): 27 s on one H200.", "single point with r²SCAN, then the RPA, in our DFT code, 4 runs (2 to 4 atoms): 8 to 18 s each on one H200.", "single point with r²SCAN, then GW, in our DFT code (4 atoms): 12 s on one H200."]}